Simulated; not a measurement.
{"formula": "FeTi3S6", "space_group": "R-3", "property": "magnetocrystalline anisotropy and orbital moments", "method": {"name": "r²SCAN with spin–orbit coupling, in the projected form, by second variation, summed by tetrahedra", "program": "dft", "known_error": "On 20 ferromagnetic metals in our tests, given their measured structures and orders, it had the measured easy direction for 16 and the anisotropy constant within a factor of two for 10, but another order can reverse its sign. r²SCAN has no unique form for spins that can tilt. On 60 random magnets with small cells, in the DFT code but with smearing, older PAW data and coarser k-meshes, the spin–orbit part in its multicollinear form, which we trust less, differed from the projected form's by a median of 21%, and had the other sign for 6. In the projected form, second variation came within 10% of self-consistent runs for 56 of the 58 of those that had both."}, "notes": ["The anisotropy is for 0 K, and includes the dipolar energy. We haven't tested the orbital moments against measurements.", "An element's sites are numbered as they come in the structure.", "The remaining notes are on the crystal's structure and ground state.", "Without a U, r²SCAN can turn an insulating sulfide or selenide with moments into a metal, as r²SCAN did GaV₄S₈ in our tests, though most such metals had no gap in HSE06 either.", "r²SCAN can give a metal moments that are too large, or that the real one lacks, and can choose the wrong order."], "caution": "The crystal's structure or ground state is in some doubt; see the notes after the results.", "structure": {"cell": {"a": 5.967, "c": 17.126}, "sites": [["Fe", "3a", 0, 0, 0], ["Ti", "3b", 0, 0, 0.5], ["Ti", "6c", 0, 0, 0.1671], ["S", "18f", 0.0018, 0.3342, 0.0834]], "relaxed_in": "r²SCAN", "starting_structure": "a calculated one from the Alexandria database"}, "values": {"anisotropy_constant_MJ_per_m3": 0.1, "anisotropy_energy_meV_per_magnetic_atom": 0.11, "easy_axis": "c", "direction_is_clear_of_the_k_point_error": true, "spin_magnetisation_T": 0.15, "orbital_moments_μB": {"spins along c": {"Fe": 0.09, "Ti1": -0.013, "Ti2": -0.009}, "spins along a": {"Fe": 0.06, "Ti1": -0.009, "Ti2": -0.011}}}, "measured": ["Measured on FeTi3S6 (phase not stated): saturation moment per atom 0.21 μB (saturation moment, per intercalated metal atom)."], "ground_state": {"method": "r²SCAN", "program": "dft", "energy_above_hull_meV_per_atom": 0, "magnetic_order": "ferrimagnetic"}, "notes_on_the_results": {"notes": ["Spin–orbit coupling is added to the collinear state by second variation. In r²SCAN the spin moments within atomic spheres are Fe 3.30, Ti1 −0.42, Ti2 −0.37, S 0.06 μB. The magnetic atoms are taken to be those of Fe.", "The easy axis is c. Spins at right angles to it, along a, cost 0.113 meV per magnetic atom more, so K = 0.102 MJ/m³, to within about 0.013 from the k-points and how they are summed.", "In meV per magnetic atom, the energy along a less that along c is made of +0.129 from spin–orbit coupling in second variation with smearing, +0.013 from removing the smearing and −0.029 from the dipolar fields between the atoms (without a sample's shape). Half the change in each element's spin–orbit energy is Fe +0.108, Ti +0.013, S +0.005. That splits what two elements cause together equally between them, and would add up to the first part if second order were exact.", "Orbital moments are means over a site's atoms, projected on orthogonalised (Löwdin) atomic orbitals, in second variation, and positive where parallel to the atom's spin.", "The anisotropy field 2|K|/M would be 1.73 T and the hardness 2.41, but no field, magnetic hardness or energy product is given as a value where μ₀M is under 0.2 T.", "The dipolar part is summed over the spin density of the run without spin–orbit coupling. It leaves out each atom's field on itself, taking an atom to be all the points that lie nearest to it. With touching spheres as the atoms, it would be −0.032 meV per magnetic atom, in place of −0.029.", "In its projected form, r²SCAN sees the spin density only along the direction that is being tested, so a tilt of the spins away from that direction has no exchange field.", "The finest k-mesh has 1,960 points. The directions' energies are summed on it by tetrahedra, which have no smearing but converge more slowly with the k-mesh. The density, the spin and orbital moments and the elements' shares have a Gaussian smearing of 0.1 eV. The PAW data and the cutoff, of 561 eV, are the defaults of the DFT code.", "The remaining notes are on the crystal's structure and ground state.", "Learned potentials relaxed some other structures of this formula and put them higher, and DFT didn't calculate them, so one may still be lower."]}, "run_times": {"this_property": ["r²SCAN single point (10 atoms, 245 k-points, spin-polarised): 26 s on 4 vCPUs (Intel Xeon).", "NumPy and SciPy, dipolar sum over the spin density: 7 s on 4 vCPUs (Intel Xeon).", "r²SCAN single point with force-theorem magnetic anisotropy, continued from the converged state (10 atoms, 245 k-points, 1,960-point k-mesh for the non-self-consistent bands, spin-polarised): 3.4 min on 4 vCPUs (Intel Xeon).", "Together these used 16 vCPU-minutes."]}}